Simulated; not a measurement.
{"formula": "C14H12B2O4", "space_group": "P2_1/c", "property": "electric field gradients and quadrupole couplings", "method": {"name": "r²SCAN+rVV10", "program": "dft", "known_error": "In our tests on 74 crystals, 83 quadrupole couplings of various elements lay typically 10% from the measured ones, and within 25% four times in five, though small ones can be far off."}, "notes": ["The gradients are for atoms at rest. Vzz is the tensor's principal value of largest size. A coupling is the size of eQVzz/h, for the isotope's tabulated quadrupole moment Q (Stone, IAEA, INDC(NDS)-0833, 2021). A site's number counts its element's sites in the structure's order.", "Our tests had no ²H. Where water or a CH₃, NH₃ or NH₄ group turns, a measured coupling is an average, and can be far smaller.", "The remaining notes are on the crystal's structure and ground state.", "In a crystal of molecules, the gap in r²SCAN+rVV10 was typically 35 to 45% narrower than by G₀W₀ in our tests."], "caution": "Some of these results are doubtful; see the notes after them.", "structure": {"cell": {"a": 10.855, "b": 5.002, "c": 13.931, "beta": 126.52}, "sites": [["C", "4e", 0.0404, 0.0028, 0.0542], ["C", "4e", 0.1096, 0.6859, 0.7421], ["C", "4e", 0.1291, 0.0109, 0.1803], ["C", "4e", 0.1915, 0.6721, 0.865], ["C", "4e", 0.2339, 0.2189, 0.2454], ["C", "4e", 0.2935, 0.0382, 0.4308], ["C", "4e", 0.3132, 0.2313, 0.3681], ["H", "4e", 0.0287, 0.6536, 0.1925], ["H", "4e", 0.1725, 0.6743, 0.41], ["H", "4e", 0.2496, 0.1276, 0.6987], ["H", "4e", 0.3756, 0.6767, 0.603], ["H", "4e", 0.3916, 0.1037, 0.9161], ["H", "4e", 0.4921, 0.1879, 0.2076], ["B", "4e", 0.3775, 0.0655, 0.568], ["O", "4e", 0.395, 0.6461, 0.1384], ["O", "4e", 0.4311, 0.1893, 0.1199]], "relaxed_in": "r²SCAN+rVV10", "starting_structure": "a measured one from the Crystallography Open Database"}, "values": {"sites": {"C1": {"Vzz_1e21_V_per_m2": -2.25, "asymmetry": 0.14}, "C2": {"Vzz_1e21_V_per_m2": 2.92, "asymmetry": 0.23}, "C3": {"Vzz_1e21_V_per_m2": 2.24, "asymmetry": 0.91}, "C4": {"Vzz_1e21_V_per_m2": 3.23, "asymmetry": 0.12}, "C5": {"Vzz_1e21_V_per_m2": 2.87, "asymmetry": 0.25}, "C6": {"Vzz_1e21_V_per_m2": 3.45, "asymmetry": 0.43}, "C7": {"Vzz_1e21_V_per_m2": 3.36, "asymmetry": 0.06}, "H1": {"Vzz_1e21_V_per_m2": 2.86, "asymmetry": 0.06, "isotope": "2H", "quadrupole_coupling_size_MHz": 0.198, "highest_NQR_line_MHz": 0.151}, "H2": {"Vzz_1e21_V_per_m2": 2.82, "asymmetry": 0.07, "isotope": "2H", "quadrupole_coupling_size_MHz": 0.195, "highest_NQR_line_MHz": 0.15}, "H3": {"Vzz_1e21_V_per_m2": 2.85, "asymmetry": 0.06, "isotope": "2H", "quadrupole_coupling_size_MHz": 0.197, "highest_NQR_line_MHz": 0.151}, "H4": {"Vzz_1e21_V_per_m2": 3.68, "asymmetry": 0.08, "isotope": "2H", "quadrupole_coupling_size_MHz": 0.254, "highest_NQR_line_MHz": 0.196}, "H5": {"Vzz_1e21_V_per_m2": 2.85, "asymmetry": 0.04, "isotope": "2H", "quadrupole_coupling_size_MHz": 0.197, "highest_NQR_line_MHz": 0.15}, "H6": {"Vzz_1e21_V_per_m2": 3.26, "asymmetry": 0.09, "isotope": "2H", "quadrupole_coupling_size_MHz": 0.225, "highest_NQR_line_MHz": 0.174}, "B": {"Vzz_1e21_V_per_m2": 3.07, "asymmetry": 0.44, "Vzz_axis": "at 90° to its shortest bond (to O)", "isotope": "11B", "quadrupole_coupling_size_MHz": 3.01, "highest_NQR_line_MHz": 1.55}, "O1": {"Vzz_1e21_V_per_m2": 10.8, "asymmetry": 0.45, "isotope": "17O", "quadrupole_coupling_size_MHz": 6.67, "highest_NQR_line_MHz": 1.93}, "O2": {"Vzz_1e21_V_per_m2": 9.99, "asymmetry": 0.3, "isotope": "17O", "quadrupole_coupling_size_MHz": 6.19, "highest_NQR_line_MHz": 1.82}}}, "ground_state": {"method": "r²SCAN+rVV10", "program": "dft", "energy_above_hull_meV_per_atom": 229, "magnetic_order": "none"}, "notes_on_the_results": {"notes": ["By Löwdin's projections, B's p orbital along the axis of Vzz holds 0.47 electrons, and the two across it 0.65 each on average. These counts move charge from anions to cations, so they compare only between sites with like neighbours, and to about 0.03 electron. In our tests an imbalance of under 0.2 electron followed the gradient poorly.", "Where the asymmetry is near 1, Vzz's sign and axis say little.", "The remaining notes are on the crystal's structure and ground state.", "Its volume ends 6% smaller than in the measured structure from which it began. The calculation leaves out thermal and zero-point expansion."]}, "run_times": {"this_property": ["r²SCAN+rVV10 single point with electric field gradients (64 atoms, 72 k-points): 26 s on 16 vCPUs (Intel Xeon).", "r²SCAN+rVV10 single point (64 atoms, 72 k-points): 73 s on 16 vCPUs (Intel Xeon).", "Together these used 26 vCPU-minutes."]}}